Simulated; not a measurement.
{"formula": "Rh2PdSb", "space_group": "P4/mmm", "property": "optical response and colour of a metal", "method": {"name": "r²SCAN", "program": "dft", "known_error": "In our tests on 21 metals, its reflectance near 633 nm missed the measured one by 4 percentage points in the median, but by 19 to 28 in copper, TiN and AuAl₂, and in an earlier test by 38 in VN."}, "notes": ["The spectrum is that of independent particles, without local fields or spin–orbit coupling. The free electrons' damping isn't calculated, but taken as 0.1 eV. The transitions between bands are smeared by 0.1 eV, and their lifetimes, which would smooth peaks and dips, are left out.", "A reflectance is a flat surface's at normal incidence, and the colour is that of its mirror reflection in daylight. They and ε are means over polarisations. The film is free-standing and has that mean ε, and the sunlight is AM1.5G. The sphere is far smaller than the wavelength, and a value for a range is a mean over photon energy.", "The lowest plasmon is taken as the first energy at which ε₁ rises through zero with an ε₂ under 2, or under 5 if that zero is sharp. The strongest peak of energy loss can lie far higher. Over 8 eV ε₁ often grazes zero, so the plasmon can be many eV wide, and another zero could have counted. Its energy hasn't been tested against measurement."], "structure": {"cell": {"a": 4.021, "c": 3.821}, "sites": [["Rh", "2e", 0, 0.5, 0.5], ["Pd", "1a", 0, 0, 0], ["Sb", "1c", 0.5, 0.5, 0]], "relaxed_in": "r²SCAN", "starting_structure": "a calculated one from the Alexandria database"}, "values": {"unscreened_plasma_energy_of_free_electrons_eV": 3.2, "least_unscreened_plasma_energy_over_polarisations_eV": 2.92, "polarisation_of_plasmon_and_onset": "across c", "lowest_plasmon_eV": 18.55, "interband_onset_eV": null, "reflectance_percent": {"450 nm": 64, "550 nm": 65, "633 nm": 66, "650 nm": 66}, "permittivity_at_633_nm": {"ε1": -5.3, "ε2": 38}, "interband_ε2": {"0.5 eV": 24, "0.75 eV": 32, "1 eV": 37, "1.25 eV": 59, "1.5 eV": 58, "2 eV": 37, "3 eV": 17, "5 eV": 7.6}, "plasmonic_quality_−ε1/ε2_at_633_nm": 0.14, "colour_CIELAB": {"L*": 84, "a*": 1, "b*": 1, "C*": 2}, "sunlight_absorbed_by_an_opaque_piece_percent": 36, "daylight_through_a_10_nm_film_percent": 13, "width_of_hyperbolic_range_eV": 0.0, "absorption_of_a_small_sphere_in_water_um2_per_um3": {"400 to 700 nm": 9.8, "700 to 1350 nm": 2.3}, "mean_interband_ε2_from_800_to_2500_nm": 43}, "ground_state": {"method": "r²SCAN", "program": "dft", "energy_above_hull_meV_per_atom": 81, "magnetic_order": "none"}, "notes_on_the_results": {"notes": ["The free electrons' plasma energy is 3.20 eV (3.3 across c and 2.9 along c). The plasmon is given for light polarised across c, where the crystal conducts best. That polarisation's ε₁ first rises through zero at 0.45 eV, but with an ε₂ of 30 that is too damped to count as a plasmon. The lowest zero that is sharp, or has little loss, is the plasmon at 18.55 eV.", "Up to 8 eV, the mean ε₂ of the transitions between bands has a local peak of 67 at 1.4 eV. For light polarised across c, the ε₂ of the transitions between bands is already over 1 at 0.3 eV, the lowest energy that is looked at, so no onset is given. A clear window, in which it stays under 1 just above the plasmon, is looked for only where the plasmon lies under 5 eV.", "At 633 nm, by axis, ε is 1.0 + 37i across c and −18 + 40i along c. Depending on the polarisation, it reflects 63% across c and 72% along c, a contrast of 10 points by the unrounded values.", "The absorption of a small sphere of it in water has no strong, clear peak between 0.5 and 5 eV, but rises to 63 μm² per μm³ by 5 eV. The sphere's plasmon needs ε₁ near −3.5 and a small ε₂.", "From 1.43 eV to 2.02 eV, ε₁ is negative for one polarisation and positive for another, and that is the widest of several such stretches. But to count as hyperbolic it has to be larger in size than ε₂ in both, and no such range is 0.05 eV wide. Within that stretch it comes nearest at 1.57 eV, where ε is 8.2 + 45i across c and −12 + 68i along c."]}, "run_times": {"this_property": ["r²SCAN single point with independent-particle optics (4 atoms, 972 k-points, 69 bands, k·p interpolation between the k-points): 68 s on 4 vCPUs (Intel Xeon)."]}}